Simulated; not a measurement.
{"formula": "GeAs2Te4", "space_group": "R-3m", "property": "one free layer's structure and bands, and the energy to peel it off the crystal", "method": {"name": "r²SCAN+rVV10, with HSE06 for the gap that is marked so", "program": "dft", "known_error": "In our tests its exfoliation energies lay within the wide scatter of measurements for three crystals and 35% under the one measurement for a fourth, the gaps of 11 monolayers were on average a fifth narrower than tunnelling spectra give on a substrate (which itself narrows them), and the ionisation energies of three dichalcogenides were within 0.15 eV of the usual values on a substrate, so that with the narrow gaps their affinities came out 0.4 to 0.6 eV too large, while wide-gap BN's ionisation energy was 1.5 eV too small. Those tests were all without HSE06."}, "notes": ["The layer's other figures leave out spin–orbit coupling.", "The shortest contact between the crystal's layers is Te–Te.", "The layer was relaxed with about 14 Å of vacuum between its images, keeping its symmetry, and wasn't tested for distortions or unstable vibrations. Its cell is converged to about 0.3% by its stress, with any steps made between relaxations in fixed cells.", "The space group and the ground state are the bulk crystal's, as are the sizes of the errors in the later notes, though their warnings about the method hold for the layer too.", "The remaining notes are on the crystal's structure and ground state.", "The ground state's two gaps alone don't show whether spin–orbit coupling has inverted the bands.", "With spin–orbit coupling a gap in r²SCAN+rVV10 is usually too narrow, unless the bands are inverted, so it needn't be nearer the real one than the gap without."], "caution": "Some of these results are doubtful; see the notes after them.", "structure": {"free_layer": {"layer_group_in_its_standard_setting": "p-3m1", "cell": {"a": 4.071, "b": 4.071, "gamma": 120.0}, "columns": ["element", "x", "y", "height_Å"], "atoms": [["Ge", 0.0, 0.0, 0.0], ["As", 0.6667, 0.3333, -3.618], ["As", 0.3333, 0.6667, 3.618], ["Te", 0.0, 0.0, -5.176], ["Te", 0.3333, 0.6667, -1.755], ["Te", 0.6667, 0.3333, 1.755], ["Te", 0.0, 0.0, 5.176]], "relaxed_in": "r²SCAN+rVV10"}, "bulk_crystal": {"cell": {"a": 4.094, "c": 39.771}, "sites": [["Ge", "3a", 0, 0, 0], ["As", "6c", 0, 0, 0.4237], ["Te", "6c", 0, 0, 0.1295], ["Te", "6c", 0, 0, 0.2896]], "relaxed_in": "r²SCAN+rVV10", "starting_structure": "a calculated one from the Materials Project"}}, "values": {"exfoliation_energy_meV_per_Å2": 21.0, "exfoliation_energy_meV_per_atom": 43, "layer_band_gap_eV": 0.57, "layer_gap_is_direct": null, "layer_least_direct_gap_eV": 0.65, "layer_least_direct_gap_at": "a point 0.1 of the way from Γ to M", "layer_band_gap_hse06_eV": 0.78, "layer_band_gap_with_spin_orbit_eV": 0.55, "layer_ionisation_energy_eV": 4.84, "layer_electron_affinity_eV": 4.27, "layer_magnetic_order": "none", "layer_thickness_between_outermost_nuclei_Å": 10.35, "layer_strain_when_freed_percent": -0.6, "layer_spacing_in_the_crystal_Å": 13.26, "shortest_contact_between_layers_Å": 3.78}, "ground_state": {"method": "r²SCAN+rVV10", "program": "dft", "energy_above_hull_meV_per_atom": 22, "magnetic_order": "none"}, "notes_on_the_results": {"notes": ["The layer's gap comes out indirect, with its valence top at a point 0.3 of the way from Γ to K and its conduction bottom at a point 0.2 of the way from Γ to K, but by under 0.1 eV, too little for the method to settle.", "In HSE06, by the DFT code, at the same positions and without spin–orbit coupling, the layer's gap is 0.78 eV, direct or nearly so. The crystal's gap in HSE06 is 0.45 eV.", "In the DFT code's r²SCAN+rVV10, the layer's gap is 0.55 eV with spin–orbit coupling and 0.57 eV without.", "The remaining notes are on the crystal's structure and ground state.", "In r²SCAN+rVV10, a gap as narrow as this crystal's is often half the real one, or less."]}, "run_times": {"this_property": ["r²SCAN+rVV10 single point, 7 runs (7 atoms): from 10 s (36 k-points, cell with vacuum) to 20 s (192 k-points) on 4 vCPUs (AMD EPYC), summing to 1.7 min.", "r²SCAN+rVV10 single point (7 atoms, 192 k-points): 6 s on 16 vCPUs (AMD EPYC).", "r²SCAN+rVV10 relaxation in a fixed cell, 3 runs (7 atoms, 64 k-points, cell with vacuum, 3 steps): 21 to 34 s each on 4 vCPUs (AMD EPYC), summing to 79 s.", "r²SCAN+rVV10 single point with band energies, 4 runs (7 atoms, 64 k-points, cell with vacuum): from 6 s (bands at 72 k-points) to 14 s (bands at 58 k-points) on 16 vCPUs (AMD EPYC), summing to 41 s.", "r²SCAN+rVV10 single point with band energies, 8 runs (7 atoms, 64 k-points, cell with vacuum): from 12 s (bands at 30 k-points) to 22 s (bands at 44 k-points) on 4 vCPUs (AMD EPYC), summing to 2.1 min.", "HSE06 single point with band energies, 4 runs (7 atoms): from 1.9 min (100 k-points, bands at 9 k-points) to 4.9 min (98 k-points, bands at 8 k-points, cell with vacuum) on 16 vCPUs, summing to 13 min.", "r²SCAN+rVV10+SOC single point with band energies (7 atoms, 36 k-points, bands at 11 k-points, cell with vacuum): 44 s on 16 vCPUs (AMD EPYC).", "Together these used 4.2 vCPU-hours."]}}